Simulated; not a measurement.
{"formula": "TaNbWMn", "space_group": "P4mm", "property": "electric field gradients and quadrupole couplings", "method": {"name": "r²SCAN", "program": "dft", "known_error": "In our tests on 74 crystals, 83 quadrupole couplings of various elements lay typically 10% from the measured ones, and within 25% four times in five, though small ones can be far off."}, "notes": ["The gradients are for atoms at rest. Vzz is the tensor's principal value of largest size. A coupling is the size of eQVzz/h, for the isotope's tabulated quadrupole moment Q (Stone, IAEA, INDC(NDS)-0833, 2021).", "Spin–orbit coupling is left out, which can move the gradients at and beside Ta and W. In our tests it moved some heavy elements' by next to nothing, and Bi's in Bi₂Se₃ by over half.", "We haven't compared a gradient at W with measurement, so the known error doesn't cover it."], "caution": "Some of these results are doubtful; see the notes after them.", "values": {"sites": {"Ta": {"Vzz_1e21_V_per_m2": 1.68, "asymmetry": 0.0, "isotope": "181Ta", "quadrupole_coupling_size_MHz": 128, "highest_NQR_line_MHz": 27.5}, "Nb": {"Vzz_1e21_V_per_m2": 0.73, "asymmetry": 0.0, "Vzz_axis": "along c", "isotope": "93Nb", "quadrupole_coupling_size_MHz": 5.63, "highest_NQR_line_MHz": 0.938}, "W": {"Vzz_1e21_V_per_m2": 8.53, "asymmetry": 0.0}, "Mn": {"Vzz_1e21_V_per_m2": -2.07, "asymmetry": 0.0, "isotope": "55Mn", "quadrupole_coupling_size_MHz": 16.5, "highest_NQR_line_MHz": 4.95}}}, "structure": {"cell": {"a": 3.146, "c": 6.307}, "sites": [["Ta", "1a", 0, 0, 0], ["Nb", "1a", 0, 0, 0.479], ["W", "1b", 0.5, 0.5, 0.739], ["Mn", "1b", 0.5, 0.5, 0.2388]], "relaxed_in": "r²SCAN", "starting_structure": "a calculated one from the Alexandria database"}, "ground_state": {"method": "r²SCAN", "program": "dft", "energy_above_hull_meV_per_atom": 91, "magnetic_order": "none"}, "notes_on_the_results": {"notes": ["By Löwdin's projections, Nb's d orbitals hold 4.36 electrons, and dxy + dx²−y² − (dxz + dyz)/2 − dz² is +0.02, with z along the axis of Vzz. These counts move charge from anions to cations, so they compare only between sites with like neighbours, and to about 0.03 electron. A positive imbalance makes Vzz more positive, but uneven p orbitals, which aren't counted, often outweigh it.", "At Ta, W and Mn, a coarser mesh of k-points may change the gradient by up to a quarter, or by 0.04 × 10²¹ V/m² where it is small."]}, "run_times": {"this_property": ["r²SCAN single point with electric field gradients (4 atoms, 15,552 k-points): 28 s on 16 vCPUs (AMD EPYC).", "r²SCAN single point with electric field gradients (4 atoms, 5,832 k-points): 36 s on 4 vCPUs (AMD EPYC).", "r²SCAN single point (4 atoms, 3,388 k-points): 30 s on 4 vCPUs (AMD EPYC).", "Together these used 12 vCPU-minutes."]}}